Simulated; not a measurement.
{"formula": "Cs3Sr2PaS6", "space_group": "C2/m", "property": "orbital make-up of the electronic states", "method": {"name": "r²SCAN+rVV10, with Löwdin's projections of the states", "program": "our DFT code", "known_error": "In our tests on 61 crystals, our DFT code and VASP agreed within 0.05 eV on a centre and 1 point on a share nine times in ten, but another choice of orbitals often changes a share by 10 to 60% of itself, and typically moves a centre by 0.1 eV, or by 0.3 for an early metal's d and 0.7 for a metal's p."}, "notes": ["Our DFT code projects the states on free atoms' orbitals, made orthogonal by Löwdin's method, and our own script averages over energy, so counts and shares are approximate.", "A shell's centre is the mean energy of the middle 80% of its filled states, over all its element's atoms, and its marks are the means around their 10% and 90% points. Its count includes its share of the bonds, so a formally empty shell has one too.", "Energies are from the valence-band top, and states are counted down to −12 eV, or −17 for Cs 5p, Pa 6d and S 3p. A shell may have gaps between its marks, so its centre is a mean and needn't be a level. Weight in a distant band can pull a mark far out, and the centre too.", "In reality the 5f states of Pa are much changed by spin–orbit coupling and by correlation, which are left out, so their figures are only a rough guide.", "The shares of the highest filled and the lowest empty state are means over any states that are degenerate with them. Those within 0.3 eV can differ, since a flatter band nearby can outweigh that state.", "The rest of the states lies in shells that aren't named, such as most elements' outer s, or in no orbital, as between the atoms. Most metals' empty p shells aren't projected on, so their neighbours' counts and shares take in part of that weight.", "The empty d shell of Sr is projected on for the shares, and not for the counts.", "The empty d shell of Cs isn't projected on, so the other atoms' shares take in part of that weight.", "The d shells of Sr and Pa are wide enough to take in part of the neighbours' states, so their weight in the filled states can be too high.", "These states are calculated without spin–orbit coupling, which would split Cs 5p.", "The remaining notes are on the crystal's structure and ground state.", "Few compounds of Pa have been made, so a missing competing phase is likelier than usual.", "The gap in r²SCAN+rVV10 is typically 20 to 30% too narrow, by our tests.", "With spin–orbit coupling a gap in r²SCAN+rVV10 is usually too narrow, so it needn't be nearer the real one than the gap without."], "values": {"filled_shells": {"Cs 5p": {"electrons_per_atom": 6.0, "centre_eV": -7.67, "lower_mark_eV": -8.1, "upper_mark_eV": -7.4}, "Pa 6d": {"electrons_per_atom": 2.8, "centre_eV": null, "lower_mark_eV": null, "upper_mark_eV": -1.4}, "Pa 5f": {"electrons_per_atom": 1.6, "centre_eV": -0.61, "lower_mark_eV": -2.3, "upper_mark_eV": -0.3}, "S 3p": {"electrons_per_atom": 5.0, "centre_eV": -0.99, "lower_mark_eV": -2.0, "upper_mark_eV": -0.3}}, "shares_within_0.3_eV_of_the_valence_band_top_percent": {"S 3p": 90, "Sr 4d": 4, "Pa 5f": 2, "the rest": 4}, "shares_within_0.3_eV_of_the_conduction_band_bottom_percent": {"Pa 5f": 93, "S 3p": 2, "Sr 4d": 2, "the rest": 2}, "shares_of_the_highest_filled_state_percent": {"S 3p": 95, "Sr 4d": 1, "the rest": 3}, "shares_of_the_lowest_empty_state_percent": {"Pa 5f": 95, "Sr 4d": 3, "the rest": 2}}, "structure": {"cell": {"a": 7.394, "b": 12.775, "c": 8.352, "beta": 107}, "sites": [["Cs", "2a", 0, 0, 0], ["Cs", "4g", 0, 0.3244, 0], ["Sr", "4h", 0, 0.1658, 0.5], ["Pa", "2d", 0, 0.5, 0.5], ["S", "4i", 0.2648, 0, 0.6915], ["S", "8j", 0.2124, 0.3498, 0.6869]], "relaxed_in": "r²SCAN+rVV10", "starting_structure": "a calculated one from the Alexandria database"}, "ground_state": {"method": "r²SCAN+rVV10", "program": "our DFT code", "energy_above_hull_meV_per_atom": 0, "magnetic_order": "none"}, "notes_on_the_results": {"notes": ["Part of Pa 6d lies far down, among the s bands, which pull its lower mark down to −10.9 eV, and can pull its centre too, which comes out at −3.44 eV, so neither is given as a value.", "The highest energy at which Cs 5p holds most of the states is −7.33 eV, and the next band begins 4.95 eV above that."]}, "run_times": {"this_property": ["Our DFT code, r²SCAN+rVV10 single point with density of states, 2 runs (12 atoms, 4×4×4 k-mesh, 567-point k-mesh for the density of states): 22 to 86 s each on 16 vCPUs.", "Of these, the runs added for the analysis of the shells (methods run: r²SCAN+rVV10) used 5.9 vCPU-minutes.", "Of these, the runs added for the analysis of the band edges (methods run: r²SCAN+rVV10) used 23 vCPU-minutes.", "A calculation may also rest on runs that weren't added for it."]}}